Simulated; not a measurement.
{"formula": "Ba2SiO4", "space_group": "Pnma", "property": "thermal expansion", "method": {"name": "the quasi-harmonic approximation to first order (Grüneisen's relation), by finite displacements in r²SCAN", "program": "The DFT code for the forces and stresses, with our own scripts for the phonons and their sums", "known_error": "In our test of r²SCAN on 31 insulators without moments, mostly simple and all bonded in three dimensions, the mean coefficient near 300 K was typically 9% from the measured one, and nine in ten were within 20%, while the seven whose axes were compared, all uniaxial, were typically 1 × 10⁻⁶/K off along an axis and 4 at worst, which a crystal that expands more may exceed."}, "notes": ["The phonons are frozen waves at 2 special wavevectors, in supercells of up to 56 atoms, with the crystal pulled and pushed by up to 0.8%.", "The modes and the stiffness are kept as at 0 K, so above 300 K a real crystal's coefficient usually rises further than these do.", "The listed modes are at the volume of 0 K, and their Grüneisen parameters are for pressure from all sides. A single mode's is less sure than a group's, above all at a low frequency.", "Left out are defects, melting and other changes of phase, and any anharmonicity beyond the modes' shift with strain.", "A mean coefficient is over the directions, and at one temperature unless a range is named. The bulk moduli are Reuss's bound. Those at 0 and 300 K are the static lattice's at those temperatures' volumes, so they have only the softening that comes from swelling. The modes are grouped by frequency, and their Grüneisen parameters are weighted by heat capacity. Those, the thermal pressures and any compliances are at the volume of 0 K with zero-point motion, and the mean coefficient is the thermal pressure over three times the modulus there.", "Wavevectors q are in the reciprocal axes of the conventional cell.", "The remaining notes are on the crystal's structure and ground state.", "The gap in r²SCAN is typically 20 to 30% too narrow, by our tests."], "caution": "Some of these results are doubtful; see the notes after them.", "values": {"mean_linear_expansion_at_300_K_1e-6_per_K": 15.1, "expansion_by_axis_at_300_K_1e-6_per_K": {"a": 7.9, "b": 29, "c": 8.7}, "thermal_pressure_by_axis_at_300_K_MPa_per_K": {"a": 3.3, "b": 4.4, "c": 2.8}, "compliances_at_0_K_per_TPa": {"S11": 8.0, "S22": 10.3, "S33": 10.9, "S12": -2.55, "S13": -2.61, "S23": -2.93}, "mean_linear_expansion_by_temperature_1e-6_per_K": {"100 K": 11.5, "200 K": 14.2, "300 K": 15.1, "400 K": 15.6, "500 K": 15.9, "700 K": null, "1000 K": null, "1300 K": null}, "mean_linear_expansion_from_300_to_1000_K_1e-6_per_K": null, "fully_quasi_harmonic_expansion_at_300_K_1e-6_per_K": null, "mean_gruneisen_parameter_at_300_K": 1.76, "mean_frequency_by_third_of_the_modes_cm-1": {"lowest": 90, "middle": 234, "highest": 717}, "gruneisen_parameter_by_third_of_the_modes": {"lowest": 2.6, "middle": 1.5, "highest": 0.4}, "part_of_mean_expansion_by_third_of_the_modes_1e-6_per_K": {"lowest": 9.5, "middle": 5.0, "highest": 0.6}, "thermal_pressure_at_300_K_MPa_per_K": 3.5, "zero_point_swelling_percent_of_volume": 0.66, "volume_at_300_K_Å3_per_atom": 16.26, "density_at_300_K_g_per_cm3": 5.35, "static_bulk_modulus_GPa": 79, "bulk_modulus_at_0_K_GPa": 77, "bulk_modulus_at_300_K_GPa": 73, "heat_capacity_at_constant_pressure_at_300_K_J_per_K_mol_atoms": 19.6, "specific_heat_at_300_K_J_per_g_K": 0.374, "calculated_wavevectors": [{"at": "q = (0, 0, 1/2)", "percent_of_zone": 50.0, "modes_as_cm-1_and_gruneisen_parameter": [[30, 7.9], [30, 7.9], [40, 1.8], [40, 1.8], [61, 3.2], [61, 3.2], [68, 4.1], [68, 4.1], [72, 2.5], [72, 2.5], [84, 2.8], [84, 2.8], [89, 2.1], [89, 2.1], [89, 2.7], [89, 2.7], [94, 1.9], [94, 1.9], [102, 2.1], [102, 2.1], [110, 1.1], [110, 1.1], [116, 1.2], [116, 1.2], [119, 2.3], [119, 2.3], [129, 1.8], [129, 1.8], [151, 1.1], [151, 1.1], [154, 2.6], [154, 2.6], [158, 2.4], [158, 2.4], [160, 2.3], [160, 2.3], [167, 2.1], [167, 2.1], [182, 1.76], [182, 1.76], [187, 1.29], [187, 1.29], [192, 1.99], [192, 1.99], [215, 1.71], [215, 1.71], [261, 1.2], [261, 1.2], [341, 0.6], [341, 0.6], [349, 0.52], [349, 0.52], [358, 0.55], [358, 0.55], [377, 0.57], [377, 0.57], [481, 0.29], [481, 0.29], [486, 0.24], [486, 0.24], [493, 0.27], [493, 0.27], [496, 0.28], [496, 0.28], [498, 0.26], [498, 0.26], [528, 0.35], [528, 0.35], [822, 0.51], [822, 0.51], [823, 0.52], [823, 0.52], [862, 0.63], [862, 0.63], [891, 0.57], [891, 0.57], [893, 0.57], [893, 0.57], [908, 0.45], [908, 0.45], [920, 0.51], [920, 0.51], [933, 0.55], [933, 0.55]]}, {"at": "q = (0, 1/2, 1/2)", "percent_of_zone": 50.0, "modes_as_cm-1_and_gruneisen_parameter": [[50, 4.8], [50, 4.8], [53, 4.9], [53, 4.9], [69, 2.9], [69, 2.9], [74, 2.9], [74, 2.9], [78, 1.5], [78, 1.5], [82, 1.7], [82, 1.7], [88, 2.4], [88, 2.4], [94, 1.7], [94, 1.7], [97, 1.9], [97, 1.9], [104, 2.7], [104, 2.7], [115, 2.2], [115, 2.2], [127, 1.6], [127, 1.6], [137, 1.3], [137, 1.3], [140, 2.4], [140, 2.4], [141, 2.0], [141, 2.0], [157, 1.6], [157, 1.6], [159, 1.8], [159, 1.8], [165, 2.3], [165, 2.3], [185, 1.65], [185, 1.65], [188, 1.87], [188, 1.87], [201, 1.66], [201, 1.66], [211, 1.73], [211, 1.73], [215, 1.63], [215, 1.63], [225, 1.4], [225, 1.4], [343, 0.54], [343, 0.54], [348, 0.57], [348, 0.57], [374, 0.6], [374, 0.6], [377, 0.58], [377, 0.58], [472, 0.19], [472, 0.19], [490, 0.25], [490, 0.25], [496, 0.29], [496, 0.29], [505, 0.3], [505, 0.3], [513, 0.36], [513, 0.36], [515, 0.34], [515, 0.34], [820, 0.51], [820, 0.51], [822, 0.5], [822, 0.5], [862, 0.63], [862, 0.63], [862, 0.64], [862, 0.64], [903, 0.51], [903, 0.51], [912, 0.44], [912, 0.44], [912, 0.51], [912, 0.51], [955, 0.51], [955, 0.51]]}]}, "measured": ["Measured: density 5.48 g/cm³ (Eu2+-activated phosphor).", "Measured: density 5.4 g/cm³.", "Measured: heat capacity 134.9 J/(mol K) (298 K).", "Measured: heat capacity 19.27 J/(K·mol of atoms) (298 K).", "Measured: volume 15.84 Å³/atom (diffraction)."], "structure": {"cell": {"a": 7.521, "b": 5.802, "c": 10.257}, "sites": [["Ba", "4c", 0.0086, 0.25, 0.1943], ["Ba", "4c", 0.3389, 0.25, 0.9155], ["Si", "4c", 0.272, 0.25, 0.5794], ["O", "4c", 0.1941, 0.25, 0.4291], ["O", "4c", 0.4885, 0.25, 0.584], ["O", "8d", 0.1929, 0.0189, 0.6498]], "relaxed_in": "r²SCAN", "starting_structure": "a calculated one from the Materials Project"}, "ground_state": {"method": "r²SCAN", "program": "dft", "energy_above_hull_meV_per_atom": 0, "magnetic_order": "none"}, "notes_on_the_results": {"notes": ["As a check, a set that samples the zone more coarsely (one special wavevector, in a supercell of 56 atoms) gives a mean coefficient of 14.2 × 10⁻⁶/K and a mean Grüneisen parameter of 1.66, both at 300 K. Along an axis the two sets' coefficients differ by up to 3.6 × 10⁻⁶/K. Both sets were chosen by the learned potentials PET-OMAD and PET-MAD, which give 16.5 and 15.9 × 10⁻⁶/K for the mean coefficient at 300 K, on structures that the potentials relaxed and DFT didn't.", "By 700 K its length along an axis has changed by over 1.7%, beyond which this first-order theory isn't trusted. At face value, and if the crystal stays solid, its mean coefficients in 10⁻⁶/K are 16.3 at 700 K, 16.5 at 1000 K, 16.5 at 1300 K and an average of 16.1 from 300 to 1000 K, none of which is counted as a result.", "The full quasi-harmonic approximation, which lets the crystal soften as it swells, gives 17.4 × 10⁻⁶/K, which differs by over 15%, and so isn't counted as a result. In our test on alkali halides it was 30 to 60% above measurement in PBEsol, and 10 to 25% in r²SCAN, while the first-order value was within 10% in both. Here the full approximation takes each frequency as a straight line in the strain. In our test on seven cubic crystals, a fifth to a third of its rise over the first-order value came from that simplification.", "In the coarser set of wavevectors, the Grüneisen parameters of the groups of modes differ by up to 0.24, and their mean frequencies by up to 3%.", "No mode at these wavevectors has a negative Grüneisen parameter.", "In DFT the crystal has no imaginary mode at the wavevectors that were calculated for these numbers, near the volume that zero-point motion gives it. It is stable throughout the zone in the learned potentials PET-OMAD, PET-MAD and PET-OMat, on structures that the potentials relaxed and DFT didn't.", "A separate calculation of its harmonic spectrum, by frozen waves, found no imaginary mode at its own wavevectors."]}, "run_times": {"this_property": ["The learned potential PET-OMAD, relaxation, and quasi-harmonic phonons in supercells (28-atom unit cell): 9.0 min on 4 vCPUs (AMD EPYC).", "The learned potential PET-MAD, relaxation, and quasi-harmonic phonons in supercells (28-atom unit cell): 13 min on 4 vCPUs (AMD EPYC).", "The learned potential PET-OMat, relaxation, and quasi-harmonic phonons in supercells (28-atom unit cell): 6.5 min on 4 vCPUs (Intel Xeon).", "r²SCAN single point, 42 runs (28 atoms, 48 k-points): 18 to 29 s each on 4 vCPUs (AMD EPYC), summing to 16 min.", "r²SCAN single point, 222 runs (56 atoms, 12 k-points): 11 to 24 s each on 16 vCPUs (AMD EPYC), summing to 62 min.", "Together these used 20 vCPU-hours."]}}